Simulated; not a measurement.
{"formula": "Ge4Te9", "space_group": "Pca2_1", "property": "refractive index and optical absorption", "method": {"name": "r²SCAN+rVV10 by independent particles, moved to HSE06's gap, without excitons, local fields, phonons or spin–orbit coupling", "program": "dft", "known_error": "In our tests on 54 crystals with direct gaps over 1.2 eV, it missed the refractive index measured below the gap by 3% on average, while Abbe numbers were about a quarter too high, and absorption near the edge was often only half the measured."}, "notes": ["Local fields would lower the index and the absorption most for light polarised perpendicular to its layers. In our tests on four layered semiconductors, that index less the one within the layers was 0.2 to 0.6 too high, so a large birefringence may be half the real one, and a small one many times too small or of the wrong sign. If p, d or f levels of Te form a band edge, spin–orbit coupling mixes them, which can brighten a weak or forbidden transition, though not one that parity forbids, and can shrink the spread between polarisations.", "The onsets share the error of HSE06's gap. In our tests on 150 semiconductors to which it gave 1 to 4 eV, HSE06 missed the measured gap by 0.3 eV on average, and was up to about 1 eV too narrow in ionic ones.", "The remaining notes are on the crystal's structure and ground state.", "Without spin–orbit coupling, a narrow gap in r²SCAN+rVV10 of a compound of Sb, Te, Hg or Tl can be too wide as well as too narrow."], "caution": "Some of these results are doubtful; see the notes after them.", "structure": {"cell": {"a": 19.344, "b": 7.645, "c": 12.59}, "sites": [["Ge", "4a", 0.0433, 0.1729, -0.0039], ["Ge", "4a", 0.1449, 0.6831, 0.5], ["Ge", "4a", 0.1677, 0.809, 0.0788], ["Ge", "4a", 0.2274, 0.3057, 0.0571], ["Te", "4a", 0.012, 0.3354, 0.1727], ["Te", "4a", 0.041, 0.8341, 0.0175], ["Te", "4a", 0.0531, 0.7675, 0.3571], ["Te", "4a", 0.1121, 0.8465, 0.674], ["Te", "4a", 0.1485, 0.2935, 0.8908], ["Te", "4a", 0.1413, 0.3435, 0.5265], ["Te", "4a", 0.1751, 0.5269, 0.1933], ["Te", "4a", 0.2165, 0.0565, 0.1977], ["Te", "4a", 0.2396, 0.7687, 0.9091]], "relaxed_in": "r²SCAN+rVV10", "starting_structure": "a guess, made by putting other elements into another crystal's structure, and relaxing or resizing it with learned potentials"}, "values": {"refractive_index_at_long_wavelengths": 3.22, "electronic_permittivity": 10.4, "refractive_index_at_589_nm": 3.98, "refractive_index_at_589_nm_by_polarisation": {"along a": 4.37, "along b": 3.62, "along c": 3.91}, "birefringence_at_long_wavelengths": 0.348, "birefringence_at_589_nm": 0.745, "abbe_number": null, "onset_of_direct_absorption_at_1_per_μm_eV": 1.35, "onset_above_band_gap_eV": 0.23, "onset_of_direct_absorption_at_10_per_μm_eV": 1.81, "direct_absorption_at_589_nm_per_μm": 20, "efficiency_of_an_ideal_solar_cell_0.5_μm_thick_by_direct_absorption_percent": 27.0}, "ground_state": {"method": "r²SCAN+rVV10", "program": "dft", "energy_above_hull_meV_per_atom": 24, "magnetic_order": "none"}, "notes_on_the_results": {"notes": ["Every transition is moved up by 0.38 eV, which makes the least direct gap 1.12 eV, as in HSE06. That is also its band gap.", "The transition across r²SCAN+rVV10's least direct gap, at Γ, is forbidden or nearly so: its Kane energy 2|p|²/m is under 0.01 eV. The first transition at that point whose mean Kane energy is 1 eV or more lies 0.75 eV higher.", "Some polarisation reaches 1 per μm at 1.27 eV, and at 1.48 eV all of them do, a spread of 0.21 eV. By axis, it is first reached at 1.27 eV along a, 1.33 eV along b and 1.48 eV along c.", "Up to 8 eV, the mean ε₂, smoothed by 0.1 eV, has a peak of 11 at 4.3 eV.", "Light of 589 nm lies above the direct gap, so the index there is the real part of a complex one, which we haven't tested and which can change fast with the wavelength. The mean index doesn't rise from 656 nm to 486, where it is 3.92 and 3.50, so it has no Abbe number.", "Sunlight (AM1.5G) offers 43.9 mA/cm² above the band gap of 1.12 eV, of which a film 500 nm thick on a mirror, with no reflection at its front, absorbs 35.8. With only the radiative loss of a perfect absorber with that gap, a film's efficiency would be 27.0%.", "Spin–orbit coupling, which is left out, narrows the least direct gap by 0.12 eV, and may move the onsets by as much."]}, "run_times": {"this_property": ["HSE06 single point (52 atoms, 4 k-points): 2.4 min on 32 vCPUs (Intel Xeon).", "r²SCAN+rVV10 single point with independent-particle optics (52 atoms, 24 k-points, 12-point k-mesh for the optics, 713 bands, k·p interpolation between the k-points): 5.3 min on 16 vCPUs (Intel Xeon).", "r²SCAN+rVV10 single point with independent-particle optics (52 atoms, 24 k-points, 1 k-point for the optics, 86 empty bands): 6.9 min on 16 vCPUs (Intel Xeon).", "Together these used 4.5 vCPU-hours."]}}